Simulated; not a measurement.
{"formula": "Tl2CuZnF6", "space_group": "I4/mmm", "property": "relaxed structure and formation energy", "method": {"name": "r²SCAN", "program": "our DFT code", "known_error": "On oxides and halides in our tests, it missed measured formation enthalpies by 0.07 eV per atom and volumes by 1% on average. Its competing phases and elements may have used any of our builds. Put on one zero, their energies agreed within 0.13 meV per atom in nine of ten, but about one magnetic run in fifty ended in another state."}, "notes": ["A learned potential took the relaxation's first steps, and DFT finished it. No distortion of lower symmetry was looked for, except any that an order of spins or orbitals brings, so the crystal may be unstable against one.", "The values with spin–orbit coupling rest on a further run, with no atom moved and the spins started along c. All the others leave it out. In our tests on six compounds, our DFT code and VASP differed by 0.01 eV per atom on average in the coupling's effect on the formation energy.", "The hull is built from a list of measured and predicted phases of these elements, in the same method. Most of those were relaxed by a learned potential and then loosely by DFT, which in a few left the potential's cell as it was.", "In our tests the cohesive energies of 22 transition metals missed by 0.4 eV per atom on average, and a compound carries its elements' errors in proportion.", "Without spin–orbit coupling, which lowers free atoms of Tl, Pb, Bi and Po, the cohesive energy is too high.", "A label such as F1 counts that element's sites, in the structure's order.", "The formation energy is relative to hcp Tl, fcc Cu, hcp Zn and F₂ molecules.", "Our list of phases has no other structure of this formula, so none was compared.", "Its gap is called direct or indirect in the zone of the magnetic cell, which is twice as large as the crystal's primitive cell and folds its bands.", "r²SCAN can choose the wrong magnetic order, or give one to a crystal that really has none."], "caution": "Some of these results are doubtful; see the notes after them.", "structure": {"cell": {"a": 5.694, "c": 8.841}, "sites": [["Tl", "4d", 0, 0.5, 0.25], ["Cu", "2a", 0, 0, 0], ["Zn", "2b", 0, 0, 0.5], ["F", "4e", 0, 0, 0.2797], ["F", "8h", 0.2383, 0.2383, 0]], "relaxed_in": "r²SCAN", "before_relaxation": {"source": "a calculated one from the Alexandria database", "space_group": "I4/mmm", "cell": {"a": 5.777, "c": 9.24}, "sites": [["Tl", "4d", 0, 0.5, 0.25], ["Cu", "2a", 0, 0, 0], ["Zn", "2b", 0, 0, 0.5], ["F", "4e", 0, 0, 0.288], ["F", "8h", 0.2364, 0.2364, 0]]}}, "values": {"formation_energy_eV_per_atom": -2.12, "energy_above_hull_meV_per_atom": 8, "cohesive_energy_eV_per_atom": 3.6, "band_gap_eV": 1.64, "gap_is_direct": false, "least_direct_gap_eV": 1.73, "density_g_per_cm3": 7.55, "volume_Å3_per_atom": 14.33, "magnetic_order": "antiferromagnetic", "kind_of_order_is_decided_in_this_method": true, "net_moment_μB_per_formula_unit": 0.0, "formation_energy_with_spin_orbit_eV_per_atom": -2.081, "band_gap_with_spin_orbit_eV": 1.64, "dimensions_of_bonding": 3, "is_polar": false, "nearest_neighbours_Å": {"Cu–F": 1.92, "Zn–F": 1.95, "Tl–F": 2.86}, "neighbours": {"Tl": "12 F (4 at 2.86 and 8 at 2.99 Å) [TlF₁₂ cuboctahedron]", "Cu": "6 F (4 at 1.92 and 2 at 2.47 Å)", "Zn": "6 F (2 at 1.95 and 4 at 2.11 Å) [ZnF₆ octahedron]", "F1": "1 Zn at 1.95 Å, 1 Cu at 2.47 Å (Zn–F–Cu 180°) and 4 Tl at 2.86 Å", "F2": "1 Cu at 1.92 Å, 1 Zn at 2.11 Å (Cu–F–Zn 180°) and 4 Tl at 2.99 Å"}, "shortest_distances_of_other_pairs_Å": {"Tl–Cu": 3.6, "Tl–Zn": 3.6}, "lowest_mixture_of_other_formulas": [{"formula": "TlCuF3", "space_group": "I4/mcm", "share_of_atoms": 0.5, "formation_energy_eV_per_atom": -1.91, "structure_is_from": "our own calculations"}, {"formula": "TlZnF3", "space_group": "Pm-3m", "share_of_atoms": 0.5, "formation_energy_eV_per_atom": -2.348, "structure_is_from": "the Materials Project"}], "energy_above_that_mixture_meV_per_atom": 8}, "notes_on_the_results": {"notes": ["Through its 12 F, Tl shares faces with 6 Tl, 4 Cu and 4 Zn, and corners with 12 Tl. Through its 6 F, Cu shares faces with 8 Tl, and corners with 6 Zn. Through its 6 F, Zn shares faces with 8 Tl, and corners with 6 Cu.", "Without a U, the gap in r²SCAN of a compound with moments on an open d shell can be several times too narrow."]}, "run_times": {"relaxation_and_ground_state": ["The learned potential PET-MAD, first guess at the structure, which DFT may not use (10 atoms): 9 s on 4 vCPUs (AMD EPYC).", "Our DFT code, r²SCAN single point, 7 runs: from 5 s (10 atoms, 75 k-points, light settings) to 13 s (20 atoms, 32 k-points, spin-polarised, light settings) on 4 vCPUs (Intel Xeon), summing to 57 s.", "Our DFT code, r²SCAN relaxation (10 atoms, 75 k-points, spin-polarised, 7 steps): 16 s on 4 vCPUs (Intel Xeon).", "Our DFT code, r²SCAN relaxation, 3 runs (spin-polarised): from 5 s (10 atoms, 7×7×7 k-mesh, 2 steps) to 25 s (20 atoms, 216 k-points, 4 steps) on 16 vCPUs (Intel Xeon), summing to 37 s.", "Our DFT code, r²SCAN single point with band energies, 3 runs (20 atoms, spin-polarised): from 7 s (32 k-points, bands at 12 k-points) to 25 s (216 k-points, bands at 59 k-points) on 16 vCPUs (Intel Xeon), summing to 50 s.", "Our DFT code, r²SCAN+SOC single point with band energies (20 atoms, 32 k-points, bands at 12 k-points): 47 s on 16 vCPUs (Intel Xeon).", "Together these used 41 vCPU-minutes."]}}